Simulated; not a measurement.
{"material": "amorphous Sb₄₃S₅₇", "nominal_atomic_percent": {"S": 57.0, "Sb": 43.0}, "how_its_cells_were_made": "A learned potential (a NEP) cooled 6 melts of about 100 atoms (starting temperature 1200 K) at 0.7 K/ps, under 0.3 GPa, and another, PET-MAD, annealed them. VASP, in r²SCAN+rVV10 without spin, then relaxed each glass's atoms and volume at 0 K. The melts were cooled under a load, which was chosen to bring six trial glasses near their measured densities. So fast a quench leaves more disorder than a real glass has, and the composition may really crystallise or unmix.", "cell": "Number 4 of 6. One cell's values scatter about the glass's.", "atoms_in_the_cell": {"S": 58, "Sb": 44}, "structure": {"method": "A learned potential's quench, last relaxed in r²SCAN+rVV10 by our DFT code.", "cubic_cell_side_angstrom": 14.177, "positions_angstrom": {"S": [[9.49, 3.66, 6.09], [6.67, 10.82, 11.56], [7.64, 0.86, 8.28], [1.69, 2.69, 4.01], [9.3, 7.45, 5.22], [11.65, 8.74, 2.42], [4.26, 5.3, 3.62], [3.02, 13.91, 4.26], [6.7, 8.06, 14.16], [2.77, 1.5, 0.76], [0.21, 10.18, 9.07], [11.36, 0.45, 13.08], [2.19, 7.44, 10.92], [11.25, 11.68, 5.39], [5.36, 13.91, 13.2], [0.78, 5.72, 5.71], [10.89, 5.61, 2.59], [3.59, 11.25, 10.32], [6.57, 11.62, 8.21], [5.06, 8.29, 8.89], [12.63, 8.41, 6.08], [7.69, 4.56, 1.67], [10.85, 9.2, 10.19], [10.01, 7.62, 13.51], [1.34, 4.21, 12.2], [13.0, 6.57, 11.74], [1.95, 9.17, 6.05], [2.97, 3.56, 6.94], [4.05, 0.87, 9.33], [10.78, 4.14, 13.65], [8.3, 13.17, 5.37], [3.52, 8.63, 2.46], [13.09, 13.5, 8.19], [8.49, 12.2, 0.07], [6.7, 2.23, 4.9], [12.79, 2.7, 6.56], [14.13, 13.36, 0.25], [13.59, 14.01, 4.83], [13.1, 2.21, 1.9], [10.32, 12.4, 10.41], [3.89, 4.54, 10.05], [12.48, 3.58, 10.51], [11.02, 6.03, 8.25], [6.33, 5.47, 7.1], [5.41, 8.76, 5.39], [6.72, 2.66, 11.02], [8.4, 1.42, 0.3], [7.54, 7.18, 10.88], [0.47, 0.84, 11.41], [0.59, 5.58, 2.03], [2.06, 12.57, 7.26], [11.95, 10.58, 13.35], [8.44, 10.39, 3.27], [6.06, 13.63, 2.58], [3.13, 11.76, 0.96], [0.81, 7.99, 0.13], [5.12, 5.35, 13.14], [0.74, 11.21, 3.44]], "Sb": [[5.03, 1.69, 3.08], [2.93, 6.1, 6.9], [9.98, 3.42, 1.68], [11.45, 6.24, 5.83], [5.5, 7.44, 3.26], [7.41, 4.58, 4.98], [6.87, 7.89, 7.19], [13.76, 3.9, 3.55], [11.11, 1.97, 9.24], [11.51, 1.2, 5.11], [3.23, 7.54, 0.22], [0.91, 6.59, 8.96], [0.37, 0.88, 6.85], [9.31, 4.22, 8.48], [11.52, 11.05, 1.58], [9.6, 0.4, 11.33], [3.21, 11.65, 3.48], [13.58, 2.69, 12.63], [8.96, 10.79, 5.63], [6.12, 11.66, 13.85], [0.3, 8.58, 11.95], [9.27, 8.06, 2.79], [4.32, 10.52, 8.07], [4.55, 3.21, 12.13], [4.93, 3.01, 8.34], [6.35, 2.71, 0.66], [2.89, 4.91, 1.55], [8.44, 13.75, 2.0], [5.71, 8.53, 11.82], [7.66, 6.02, 13.15], [10.62, 6.98, 11.13], [0.4, 7.92, 4.6], [1.03, 0.76, 2.66], [10.8, 13.43, 7.15], [6.26, 0.27, 10.36], [2.75, 13.68, 13.59], [0.21, 10.97, 1.06], [13.12, 13.17, 12.14], [0.21, 10.9, 6.72], [6.32, 13.63, 6.76], [1.39, 3.83, 9.76], [1.44, 12.22, 9.65], [9.81, 10.52, 11.99], [11.92, 6.24, 0.35]]}}, "density": {"method": "The volume that VASP's r²SCAN+rVV10 gave after the learned potential's quench.", "known_error": "It was about 4% under the measured density in 32 chalcogenide glasses and films.", "g_per_cm3": 4.21}, "thermal_conductivity": {"method": "Calculated by the harmonic theory of Allen and Feldman, in r²SCAN+rVV10 without spin, by our plane-wave PAW DFT code. That relaxed the cell's atoms again at its volume, to 0.003 eV/Å, and found its force constants by perturbation theory, at 300 eV and Γ. They were interpolated to 4×4×4 wavevectors, with the long-ranged forces of the Born charges. A mode's diffusivity sums its couplings to the others by the heat flux, and we gave that sum's delta function a Gaussian's standard deviation of 0.45 meV, which is four spacings of the lower half of the modes. The modes have Bose–Einstein statistics, and the structure is frozen at every temperature. Anharmonicity, the long free paths of sound waves, any electrons' heat and a film's interfaces are left out.", "known_error": "It usually reads low, and it failed its check on changes. For about 35 chalcogenide glasses and films at room temperature, it gave a median of about 0.75 of the measured value, and 0.6 to 1.15 for eight in ten. Most bulk selenides read about 0.7, as did Ge₂Sb₂Te₅, the best-measured film, while one laboratory's films and two Te-rich glasses mostly read high. It followed the changes among bulk Ge–Ga–Se glasses, but among like tellurides it did worse than assuming none. Other temperatures are unchecked, and many such glasses soften or crystallise below 600 K.", "at_300_k_w_per_m_k": 0.208, "along_x_y_and_z_at_300_k_w_per_m_k": [0.207, 0.221, 0.196], "by_temperature_w_per_m_k": {"100 K": 0.16, "150 K": 0.184, "200 K": 0.197, "250 K": 0.204, "300 K": 0.208, "400 K": 0.212, "500 K": 0.214, "600 K": 0.216}}, "dielectric_response": {"method": "Perturbation theory in r²SCAN+rVV10 by our DFT code, on one shifted k-point, with the ions' part from the harmonic modes at Γ. One soft mode can dominate that part in a cell.", "known_error": "These weren't checked against measurements, and defect levels in a quenched cell's gap can inflate them. In 99 chalcogenide cells the electronic constant was a median 6% above that of a method in VASP, and the static one 9%.", "electronic_dielectric_constant": 8.5, "static_dielectric_constant": 19.8, "mean_born_charges_e": {"S": -2.17, "Sb": 2.86}}, "run_times": ["r²SCAN+rVV10 relaxation, perturbation theory with a field and Allen–Feldman sums in our DFT code (102 atoms): 690 s on 16 vCPUs (AMD EPYC)."]}